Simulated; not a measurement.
{"formula": "Si3C", "space_group": "P-4m2", "property": "core-level shift in X-ray photoemission", "of": {"line": "C 1s", "reference": "graphite, in space group 194"}, "method": {"name": "r²SCAN without spin–orbit coupling, with a core electron lifted to the Fermi level on one atom in a supercell of 32 atoms, and the valence electrons relaxed (ΔSCF). Our own script subtracts the reference crystal's result", "program": "VASP 6.6.1", "known_error": "In our tests on 43 lines of metals it missed the measured shifts by 0.3 eV on average, and Pd's and Pt's in intermetallics were about 0.6 too high."}, "notes": ["A positive shift is a higher binding energy than the reference's. The initial-state part is from the level's depth in the ground state, and the screening part is positive where the hole is screened less well than in the reference. Satellites, vibrations and surfaces are left out.", "The level's depth is from the crystal's own cell, and the screening part from two runs of the supercell with the same settings, with the hole and without. There the hole's atom is a species of its own, and the others may have softer PAW files.", "The reference was calculated at its measured structure."], "caution": "Some of these results are doubtful; see the notes after them.", "structure": {"cell": {"a": 3.429, "c": 5}, "sites": [["Si", "1a", 0, 0, 0], ["Si", "2g", 0, 0.5, 0.297], ["C", "1c", 0.5, 0.5, 0.5]], "relaxed_in": "r²SCAN", "starting_structure": "an ordered model of a disordered alloy, made by putting other elements into a structure from the Materials Project or the Crystallography Open Database and relaxing it with the learned potential PET-OMat"}, "values": {"binding_energy_from_the_fermi_level_eV": 283.59, "binding_energy_shift_eV": -0.81, "initial_state_part_eV": 0.21, "screening_part_eV": -1.02, "counted_from": "the Fermi level", "reference_counted_from": "the Fermi level"}, "ground_state": {"method": "r²SCAN", "program": "our DFT code", "energy_above_hull_meV_per_atom": 412, "magnetic_order": "none"}, "notes_on_the_results": {"notes": ["The supercell has few carriers with which to screen the hole, and its Fermi level rises by 0.3 eV, so the energy may be too high by up to that much."]}, "run_times": {"this_property": ["VASP, r²SCAN ground state with its core levels, 2 runs (4 atoms): 23 s (7,290 k-points) and 27 s (3,528 k-points) on 16 vCPUs.", "VASP, r²SCAN ΔSCF core-level binding energy from a ground state and a core-hole run, 2 runs: 2.2 min (32 atoms, 75 k-points) and 6.3 min (96 atoms, 48 k-points) on 16 vCPUs.", "Together these used 2.5 vCPU-hours.", "Its runs, timed or not, include those on its reference."]}}